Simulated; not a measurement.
{"formula": "NpIr2B2C", "space_group": "I4/mmm", "property": "orbital make-up of the electronic states", "method": {"name": "r²SCAN, with Löwdin's projections of the states", "program": "our DFT code", "known_error": "In our tests on 61 crystals, our DFT code and VASP agreed within 0.05 eV on a centre and 1 point on a share nine times in ten, but another choice of orbitals often changes a share by 10 to 60% of itself, and typically moves a centre by 0.1 eV, or by 0.3 for an early metal's d and 0.7 for a metal's p."}, "notes": ["Our DFT code projects the states on free atoms' orbitals, made orthogonal by Löwdin's method, and our own script averages over energy, so counts and shares are approximate.", "A shell's centre is the mean energy of the middle 80% of its filled states, over all its element's atoms, and its marks are the means around their 10% and 90% points. Its count includes its share of the bonds, so a formally empty shell has one too.", "Energies are from the Fermi level, and states are counted down to −12 eV, or −17 for Np 6d, B 2p and C 2p. A shell may have gaps between its marks, so its centre is a mean and needn't be a level. Weight in a distant band can pull a mark far out, and the centre too.", "In reality the 5f states of Np are much changed by spin–orbit coupling and by correlation, which are left out, so their figures are only a rough guide.", "Densities of states are of both spins, and are converged to about 5%, except beside narrow peaks and in dips. Those at the Fermi level are averaged over about 0.1 eV, so beside a steep edge they take in its tail.", "The rest of the states lies in shells that aren't named, such as most elements' outer s, or in no orbital, as between the atoms. Most metals' empty p shells aren't projected on, so their neighbours' counts and shares take in part of that weight.", "The d shell of Np is wide enough to take in part of the neighbours' states, so its weight in the filled states and at the Fermi level can be too high.", "These states are calculated without spin–orbit coupling, which would split Ir 5d.", "The remaining notes are on the crystal's structure and ground state.", "A partly filled 5f shell has several states in r²SCAN, and a calculation can end in one that is up to 0.1 eV per atom above the lowest, with another gap and another ranking of the magnetic orders. In our tests, r²SCAN's volumes for metals with moments on uranium, plutonium or americium ran from 6% too small to 15% too large.", "The ground state's moments on neptunium are the spins alone, without the orbital moments that spin–orbit coupling brings. The real moments on neptunium, and their order, may be quite different, and in many such metals they vanish.", "DFT can miss strong correlation in the 5f bands of neptunium, so the real states at the Fermi level may be quite different.", "r²SCAN can give a metal moments that are too large, or that the real one lacks, and can choose the wrong order."], "caution": "The crystal's structure or ground state is in some doubt; see the notes after the results.", "structure": {"cell": {"a": 3.823, "c": 10.383}, "sites": [["Np", "2a", 0, 0, 0], ["Ir", "4d", 0, 0.5, 0.25], ["B", "4e", 0, 0, 0.3539], ["C", "2b", 0, 0, 0.5]], "relaxed_in": "r²SCAN", "starting_structure": "a calculated one from the Alexandria database"}, "values": {"filled_shells": {"Np 6d": {"electrons_per_atom": 2.1, "centre_eV": -3.72, "lower_mark_eV": -10.6, "upper_mark_eV": -0.7}, "Np 5f": {"electrons_per_atom": 4.0, "centre_eV": -0.99, "lower_mark_eV": -2.3, "upper_mark_eV": -0.3}, "Ir 5d": {"electrons_per_atom": 7.8, "centre_eV": -3.25, "lower_mark_eV": -6.4, "upper_mark_eV": -0.9}, "B 2p": {"electrons_per_atom": 2.4, "centre_eV": -5.12, "lower_mark_eV": -8.9, "upper_mark_eV": -1.9}, "C 2p": {"electrons_per_atom": 3.2, "centre_eV": -4.11, "lower_mark_eV": -9.3, "upper_mark_eV": -0.9}}, "states_at_the_fermi_level_per_eV_per_atom": 0.37, "mean_states_per_eV_per_atom_in_ranges_from_the_fermi_level": {"−1.5 to 0 eV": 0.94, "−0.3 to 0 eV": 0.52, "0 to 0.3 eV": 0.31, "0 to 1.5 eV": 0.55}, "shares_at_the_fermi_level_percent": {"Ir 5d": 37, "Np 5f": 32, "Np 6d": 11, "C 2p": 8, "B 2p": 7, "the rest": 4}, "states_at_the_fermi_level_per_eV_per_atom_of_its_element": {"Np 6d": 0.24, "Np 5f": 0.71, "Ir 5d": 0.42, "B 2p": 0.084, "C 2p": 0.18}}, "ground_state": {"method": "r²SCAN", "program": "our DFT code", "energy_above_hull_meV_per_atom": 0, "magnetic_order": "ferromagnetic", "kind_of_order_is_decided_in_this_method": false}, "notes_on_the_results": {"notes": ["Within 1.5 eV of the Fermi level the density of states, per eV and atom and averaged over about 0.1 eV, is highest (1.36) at −1.00 eV. It stays above half of that from −1.98 to −0.33 eV, which reaches beyond those 1.5 eV. Within 1.5 eV of the Fermi level it is lowest (0.22) at +0.55 eV.", "The remaining notes are on the crystal's structure and ground state.", "The magnetic order is undecided, since an order that lay near or below parallel spins in rougher runs has no final run on this structure.", "A distortion to a lower symmetry strains the crystal by up to 0.3%, which is averaged out in the structure that is given."]}, "run_times": {"this_property": ["Our DFT code, r²SCAN single point with density of states (12 atoms, 500 k-points, 2,916-point k-mesh for the density of states, spin-polarised): 9.7 min on 16 vCPUs (Intel Xeon)."]}}